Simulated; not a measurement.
{"material": "Zr₂Ni on diamond(001)", "family": "contacts to diamond", "design": {"semiconductor": "diamond", "face": "(001)", "contact": "Zr2Ni", "termination": null}, "name": "Zr₂Ni on diamond(001)", "semiconductor": "diamond", "semiconductor_face": "(001)", "contact": "Zr2Ni", "contact_structure": "relaxed from COD 1539772", "contact_space_group": "I4/mcm", "spin": "none, so any magnetic order is left out", "terminating_element": null, "segregated_element": null, "method": "Periodic cells of alternating semiconductor and contact, each with two interfaces and its own orientation of the contact, which takes the strain. The learned potential PET-MAD chose each cell's endings and arrangement. Our DFT code then relaxed all but the semiconductor's middle in r²SCAN (PAW, 480 eV). A barrier joins r²SCAN's Fermi level to the bulk's HSE06 band edges through the electrostatic potential in that middle, with spin–orbit coupling in the valence edge. It and the interface energy are means of the cell's two interfaces. The interface energy is against the bulk semiconductor and the strained contact, whose strain energy is the learned potential's, at the chemical potentials given, which are in the middle of any range that is left free, and against the pure element for any added atoms. That with no reservoir has each cell at the potentials that favour it least, of those that the two crystals allow. A relaxation has settled once its forces are under 0.12 eV/Å and the next step promises under 0.03 eV, or once they are under 0.35 eV/Å and two steps have gained under 0.03 eV.", "check_against_measurements": {"summary": "This method failed its comparison with measurements on such contacts. Against published hole barriers of 38 contacts on bare or terminated diamond, it was 0.62 eV off (root mean square), and 0.31 eV too high on average. The difference between two contacts or terminations was 0.66 eV off, which ties with the 0.67 eV of predicting none. Compounds and interface energies are unchecked. That comparison came before terminated faces were made to keep their order, and a rerun of most of those cases was no better. The calculated gap is 5.30 eV, against a measured 5.47 (as quoted by Baumann and Nemanich, Journal of Applied Physics 83, 2072, 1998). So these values are this method's, and aren't known to be a real contact's.", "properties": {}}, "notes": ["every interface is clean and at 0 K; the search lets the outer 3 to 4 Å of each crystal mix, which for a reactive metal can take up most or all of the contact, as that may be only 11 Å thick", "the search is short and can miss the lowest arrangement, and the barriers have no image lowering or band bending", "the k-mesh is shifted to leave out the zone's centre, so states at a band's very edge aren't sampled; a negative barrier means that the Fermi level lies in the band, and its size is rough", "VASP supplied the band edges' small steps from the k-mesh to the true extrema, and the spin–orbit shift"], "electron_barrier_eV": 3.77, "hole_barrier_eV": 1.52, "hse06_band_gap_eV": 5.3, "interface_energy_J_per_m2": 2.91, "interface_energy_with_no_reservoir_J_per_m2": 2.91, "values_are": "means over the cells", "cells_without_a_result": 0, "barrier_standard_error_eV": 0.1, "barrier_standard_error_is": "from the 0.14 eV by which such a contact's cells usually scatter", "chemical_potentials_against_the_elements_eV": {"C": 0.0, "Zr": -0.23, "Ni": -0.47}, "cells": [{"contact_face": "(310)", "contact_strains_percent": [-1.6, -4.0], "area_angstrom2": 50.7, "formula": "C176Ni12Zr24", "electron_barrier_eV": 3.84, "hole_barrier_eV": 1.46, "interface_energy_J_per_m2": 2.91, "k_mesh": [6, 4, 1], "largest_force_eV_per_angstrom": 0.309, "relaxation_settled": true, "thickest_mixed_layer_angstrom": 0.0, "contact_atoms": 36, "contact_atoms_over_3.6_angstrom_from_the_semiconductors": 24, "structure_from_the_learned_potential": {"lattice_angstrom": [[-5.035, 0.0, 0.0], [-2.518, -10.071, 0.0], [1.266, 4.589, 32.631]], "species": ["Zr", "Zr", "Ni", "Ni", "Zr", "Zr", "Zr", "Zr", "Ni", "Ni", "Zr", "Zr", "C", "C", "C", "C", "C", "C", "C", "C", "C", "C", "C", "C", "C", "C", "C", "C", "C", "C", "C", "C", "C", "C", "C", "C", "C", "C", "C", "C", "C", "C", "C", "C", "C", "C", "C", "C", "C", "C", "C", "C", "C", "C", "C", "C", "C", "C", "C", "C", "C", "C", "C", "C", "C", "C", "C", "C", "C", "C", "C", "C", "C", "C", "C", "C", "C", "C", "C", "C", "C", "C", "C", "C", "C", "C", "C", "C", "C", "C", "C", "C", "C", "C", "C", "C", "C", "C", "C", "C", "C", "C", "C", "C", "C", "C", "C", "C", "C", "C", "C", "C", "C", "C", "C", "C", "C", "C", "C", "C", "C", "C", "C", "C", "C", "C", "C", "C", "C", "C", "C", "C", "C", "C", "C", "C", "C", "C", "C", "C", "C", "C", "C", "C", "C", "C", "C", "C", "C", "C", "C", "C", "C", "C", "C", "C", "C", "C", "C", "C", "C", "C", "C", "C", "C", "C", "C", "C", "C", "C", "C", "C", "C", "C", "C", "C", "C", "C", "C", "C", "C", "C", "C", "C", "C", "C", "C", "C", "Zr", "Zr", "Ni", "Ni", "Zr", "Zr", "Zr", "Zr", "Ni", "Ni", "Zr", "Zr", "Zr", "Zr", "Ni", "Ni", "Zr", "Zr", "Zr", "Zr", "Ni", "Ni", "Zr", "Zr"], "cartesian_positions_angstrom": [[-1.258, -3.385, -13.95], [-3.775, -10.086, -13.759], [-5.018, -5.771, -13.473], [-2.532, -5.772, -13.474], [-6.293, -8.146, -13.246], [-3.774, -1.288, -13.157], [-3.778, -3.971, -11.755], [-3.774, -7.443, -11.528], [-5.053, -9.75, -11.226], [-2.494, -9.749, -11.227], [-1.256, -2.122, -11.182], [-6.294, -5.477, -11.082], [-2.495, -3.82, -9.887], [-5.055, -3.823, -9.886], [-2.54, -1.082, -9.796], [-5.012, -1.079, -9.796], [-5.027, -6.802, -9.663], [-2.525, -6.8, -9.666], [-2.518, -8.433, -9.642], [-5.034, -8.433, -9.645], [-3.774, -3.791, -9.051], [-1.258, -3.797, -9.019], [-3.776, -1.188, -8.976], [-1.257, -1.202, -8.949], [-3.773, -6.429, -8.864], [-6.297, -6.43, -8.863], [-6.294, -8.719, -8.822], [-3.78, -8.722, -8.805], [-3.769, -5.086, -8.093], [-3.776, -2.502, -8.097], [-1.259, -2.494, -8.052], [-6.298, -5.08, -8.043], [-6.292, -10.028, -8.014], [-3.774, -10.014, -8.003], [-6.298, -7.562, -7.851], [-3.778, -7.559, -7.847], [-5.029, -2.511, -7.18], [-2.526, -2.509, -7.179], [-5.029, -5.05, -7.161], [-2.518, -5.05, -7.15], [-5.04, -10.049, -7.117], [-7.545, -10.057, -7.117], [-5.035, -7.553, -7.009], [-2.521, -7.555, -7.011], [-2.513, -3.769, -6.272], [-5.038, -3.776, -6.275], [-5.036, -1.257, -6.252], [-2.518, -1.25, -6.25], [-2.517, -6.284, -6.194], [-5.036, -6.28, -6.195], [-2.517, -8.825, -6.176], [-5.037, -8.823, -6.182], [-1.259, -3.774, -5.363], [-3.774, -3.776, -5.374], [-1.26, -1.264, -5.349], [-3.777, -1.265, -5.352], [-3.778, -6.274, -5.32], [-6.292, -6.279, -5.319], [-6.289, -8.824, -5.308], [-3.78, -8.822, -5.306], [-3.773, -2.525, -4.459], [-1.26, -2.518, -4.456], [-1.254, -5.03, -4.446], [-1.264, -0.004, -4.439], [-6.29, -10.078, -4.439], [-6.293, -7.552, -4.432], [-3.778, -5.024, -4.447], [-3.778, -7.546, -4.434], [-5.036, -10.071, -3.561], [-5.036, -7.553, -3.561], [-5.036, -5.036, -3.561], [-2.518, -10.071, -3.561], [-2.518, -7.553, -3.561], [-2.518, -5.036, -3.561], [-2.518, -2.518, -3.561], [-5.036, -2.518, -3.561], [-5.036, -8.812, -2.67], [-5.036, -6.294, -2.67], [-5.036, -3.777, -2.67], [-2.518, -8.812, -2.67], [-2.518, -6.294, -2.67], [-2.518, -3.777, -2.67], [-2.518, -1.259, -2.67], [-5.036, -1.259, -2.67], [-1.259, -1.259, -1.78], [-3.777, -8.812, -1.78], [-3.777, -6.294, -1.78], [-3.777, -1.259, -1.78], [-6.294, -8.812, -1.78], [-6.294, -6.294, -1.78], [-1.259, -3.777, -1.78], [-3.777, -3.777, -1.78], [-3.777, -10.071, -0.89], [-3.777, -7.553, -0.89], [-3.777, -5.036, -0.89], [-3.777, 0.0, -0.89], [-6.294, -7.553, -0.89], [-6.294, -5.036, -0.89], [-1.259, -2.518, -0.89], [-3.777, -2.518, -0.89], [-5.036, -2.518, 0.0], [-2.518, -10.071, 0.0], [-2.518, -7.553, 0.0], [-2.518, -2.518, 0.0], [-5.036, -10.071, 0.0], [-5.036, -7.553, 0.0], [-5.036, -5.036, 0.0], [-2.518, -5.036, 0.0], [-5.036, -1.259, 0.89], [-2.518, -8.812, 0.89], [-2.518, -6.294, 0.89], [-2.518, -1.259, 0.89], [-5.036, -8.812, 0.89], [-5.036, -6.294, 0.89], [-5.036, -3.777, 0.89], [-2.518, -3.777, 0.89], [-3.777, -3.777, 1.78], [-3.777, -1.259, 1.78], [-6.294, -8.812, 1.78], [-1.259, -3.777, 1.78], [-1.259, -1.259, 1.78], [-3.777, -8.812, 1.78], [-3.777, -6.294, 1.78], [-6.294, -6.294, 1.78], [-3.777, -2.518, 2.67], [-6.294, -10.071, 2.67], [-6.294, -7.553, 2.67], [-1.259, -2.518, 2.67], [-3.777, -10.071, 2.67], [-3.777, -7.553, 2.67], [-3.777, -5.036, 2.67], [-1.259, -5.036, 2.67], [-2.518, -5.036, 3.561], [-2.518, -2.518, 3.561], [-5.036, -10.071, 3.561], [-5.036, -5.036, 3.561], [-5.036, -2.518, 3.561], [-2.518, -10.071, 3.561], [-2.518, -7.553, 3.561], [-5.036, -7.553, 3.561], [-2.519, -6.282, 4.429], [-5.03, -6.286, 4.422], [-2.509, -8.83, 4.444], [-5.036, -8.826, 4.433], [-5.037, -3.771, 4.466], [-2.509, -3.774, 4.472], [-2.513, -1.255, 4.474], [-5.034, -1.26, 4.479], [-3.778, -6.279, 5.298], [-6.291, -6.285, 5.295], [-6.285, -8.822, 5.322], [-3.778, -8.833, 5.315], [-1.254, -3.768, 5.372], [-3.775, -3.77, 5.366], [-3.771, -1.258, 5.387], [-1.261, -1.264, 5.391], [-6.286, -7.551, 6.134], [-3.777, -7.553, 6.126], [-3.776, -5.047, 6.233], [-6.295, -5.048, 6.232], [-6.282, -10.056, 6.275], [-3.772, -2.515, 6.298], [-3.782, -10.061, 6.284], [-1.251, -2.52, 6.302], [-5.033, -7.544, 6.97], [-2.514, -7.526, 6.967], [-5.033, -5.087, 7.13], [-2.521, -5.081, 7.124], [-2.51, -10.03, 7.161], [-5.028, -2.533, 7.177], [-2.514, -2.541, 7.209], [-5.039, -10.025, 7.21], [-5.029, -6.378, 7.934], [-2.508, -6.377, 7.953], [-5.031, -8.679, 7.98], [-2.507, -8.674, 7.969], [-5.034, -3.826, 8.068], [-2.512, -3.853, 8.09], [-5.028, -1.24, 8.136], [-2.522, -1.244, 8.162], [-6.286, -6.674, 8.776], [-3.77, -6.667, 8.776], [-3.775, -8.299, 8.78], [-6.282, -8.302, 8.785], [-3.75, -3.958, 8.91], [-1.28, -3.956, 8.915], [-1.236, -1.22, 9.005], [-3.796, -1.221, 9.013], [-2.513, -9.627, 10.201], [-5.03, -2.914, 10.299], [-3.751, -5.353, 10.352], [-6.311, -5.355, 10.353], [-5.028, -7.663, 10.648], [-2.514, -1.065, 10.875], [-2.513, -3.75, 12.281], [-2.513, -6.966, 12.366], [-3.79, -9.34, 12.596], [-6.275, -9.339, 12.598], [-5.029, -5.025, 12.88], [-5.031, -1.65, 13.077], [-5.03, -7.645, 14.392], [-2.514, -0.942, 14.54], [-3.775, -3.316, 14.827], [-1.242, -3.314, 14.83], [-2.513, -5.626, 15.055], [-2.512, -8.997, 15.153], [-5.029, -1.524, 16.6], [-5.031, -4.901, 16.698], [-6.292, -7.209, 16.926], [-3.759, -7.206, 16.929], [-5.027, -9.583, 17.218], [-2.511, -2.874, 17.358]]}, "structure_relaxed_in_r2scan": {"lattice_angstrom": [[-5.035, 0.0, 0.0], [-2.518, -10.071, 0.0], [1.283, 4.743, 32.615]], "species": ["Zr", "Zr", "Ni", "Ni", "Zr", "Zr", "Zr", "Zr", "Ni", "Ni", "Zr", "Zr", "C", "C", "C", "C", "C", "C", "C", "C", "C", "C", "C", "C", "C", "C", "C", "C", "C", "C", "C", "C", "C", "C", "C", "C", "C", "C", "C", "C", "C", "C", "C", "C", "C", "C", "C", "C", "C", "C", "C", "C", "C", "C", "C", "C", "C", "C", "C", "C", "C", "C", "C", "C", "C", "C", "C", "C", "C", "C", "C", "C", "C", "C", "C", "C", "C", "C", "C", "C", "C", "C", "C", "C", "C", "C", "C", "C", "C", "C", "C", "C", "C", "C", "C", "C", "C", "C", "C", "C", "C", "C", "C", "C", "C", "C", "C", "C", "C", "C", "C", "C", "C", "C", "C", "C", "C", "C", "C", "C", "C", "C", "C", "C", "C", "C", "C", "C", "C", "C", "C", "C", "C", "C", "C", "C", "C", "C", "C", "C", "C", "C", "C", "C", "C", "C", "C", "C", "C", "C", "C", "C", "C", "C", "C", "C", "C", "C", "C", "C", "C", "C", "C", "C", "C", "C", "C", "C", "C", "C", "C", "C", "C", "C", "C", "C", "C", "C", "C", "C", "C", "C", "C", "C", "C", "C", "C", "C", "Zr", "Zr", "Ni", "Ni", "Zr", "Zr", "Zr", "Zr", "Ni", "Ni", "Zr", "Zr", "Zr", "Zr", "Ni", "Ni", "Zr", "Zr", "Zr", "Zr", "Ni", "Ni", "Zr", "Zr"], "cartesian_positions_angstrom": [[-1.261, -3.443, -14.018], [-3.783, -10.093, -13.849], [-5.026, -5.818, -13.464], [-2.535, -5.819, -13.467], [-6.296, -8.172, -13.245], [-3.778, -1.343, -13.256], [-3.777, -3.998, -11.874], [-3.778, -7.461, -11.532], [-5.062, -9.818, -11.25], [-2.494, -9.817, -11.248], [-1.258, -2.14, -11.264], [-6.294, -5.417, -11.091], [-2.515, -3.742, -9.887], [-5.039, -3.742, -9.887], [-2.55, -1.138, -9.796], [-5.006, -1.138, -9.795], [-5.029, -6.784, -9.703], [-2.526, -6.784, -9.704], [-2.523, -8.472, -9.674], [-5.03, -8.471, -9.674], [-3.777, -3.77, -9.028], [-1.26, -3.766, -9.004], [-3.777, -1.221, -8.961], [-1.26, -1.245, -8.952], [-3.777, -6.417, -8.886], [-6.295, -6.428, -8.87], [-6.294, -8.73, -8.856], [-3.776, -8.735, -8.827], [-3.776, -5.071, -8.097], [-3.779, -2.513, -8.061], [-1.26, -2.509, -8.038], [-6.295, -5.069, -8.07], [-6.296, -10.027, -8.027], [-3.776, -10.03, -8.027], [-6.292, -7.571, -7.877], [-3.774, -7.559, -7.875], [-5.034, -2.521, -7.157], [-2.523, -2.52, -7.16], [-5.032, -5.051, -7.172], [-2.522, -5.053, -7.172], [-5.038, -10.057, -7.136], [-7.552, -10.06, -7.132], [-5.034, -7.552, -7.032], [-2.515, -7.554, -7.031], [-2.518, -3.787, -6.271], [-5.036, -3.787, -6.267], [-5.035, -1.258, -6.252], [-2.52, -1.255, -6.258], [-2.52, -6.282, -6.204], [-5.035, -6.281, -6.205], [-2.52, -8.822, -6.192], [-5.034, -8.821, -6.194], [-1.261, -3.773, -5.364], [-3.776, -3.775, -5.369], [-1.262, -1.264, -5.36], [-3.776, -1.262, -5.357], [-3.778, -6.273, -5.32], [-6.295, -6.275, -5.323], [-6.294, -8.83, -5.318], [-3.778, -8.828, -5.315], [-3.777, -2.518, -4.462], [-1.259, -2.516, -4.459], [-1.259, -5.024, -4.45], [-1.259, -0.014, -4.445], [-6.294, -10.082, -4.444], [-6.294, -7.555, -4.445], [-3.777, -5.02, -4.449], [-3.776, -7.553, -4.444], [-5.036, -10.071, -3.561], [-5.036, -7.553, -3.561], [-5.036, -5.036, -3.561], [-2.518, -10.071, -3.561], [-2.518, -7.553, -3.561], [-2.518, -5.036, -3.561], [-2.518, -2.518, -3.561], [-5.036, -2.518, -3.561], [-5.036, -8.812, -2.67], [-5.036, -6.294, -2.67], [-5.036, -3.777, -2.67], [-2.518, -8.812, -2.67], [-2.518, -6.294, -2.67], [-2.518, -3.777, -2.67], [-2.518, -1.259, -2.67], [-5.036, -1.259, -2.67], [-1.259, -1.259, -1.78], [-3.777, -8.812, -1.78], [-3.777, -6.294, -1.78], [-3.777, -1.259, -1.78], [-6.294, -8.812, -1.78], [-6.294, -6.294, -1.78], [-1.259, -3.777, -1.78], [-3.777, -3.777, -1.78], [-3.777, -10.071, -0.89], [-3.777, -7.553, -0.89], [-3.777, -5.036, -0.89], [-3.777, 0.0, -0.89], [-6.294, -7.553, -0.89], [-6.294, -5.036, -0.89], [-1.259, -2.518, -0.89], [-3.777, -2.518, -0.89], [-5.036, -2.518, 0.0], [-2.518, -10.071, 0.0], [-2.518, -7.553, 0.0], [-2.518, -2.518, 0.0], [-5.036, -10.071, 0.0], [-5.036, -7.553, 0.0], [-5.036, -5.036, 0.0], [-2.518, -5.036, 0.0], [-5.036, -1.259, 0.89], [-2.518, -8.812, 0.89], [-2.518, -6.294, 0.89], [-2.518, -1.259, 0.89], [-5.036, -8.812, 0.89], [-5.036, -6.294, 0.89], [-5.036, -3.777, 0.89], [-2.518, -3.777, 0.89], [-3.777, -3.777, 1.78], [-3.777, -1.259, 1.78], [-6.294, -8.812, 1.78], [-1.259, -3.777, 1.78], [-1.259, -1.259, 1.78], [-3.777, -8.812, 1.78], [-3.777, -6.294, 1.78], [-6.294, -6.294, 1.78], [-3.777, -2.518, 2.67], [-6.294, -10.071, 2.67], [-6.294, -7.553, 2.67], [-1.259, -2.518, 2.67], [-3.777, -10.071, 2.67], [-3.777, -7.553, 2.67], [-3.777, -5.036, 2.67], [-1.259, -5.036, 2.67], [-2.518, -5.036, 3.561], [-2.518, -2.518, 3.561], [-5.036, -10.071, 3.561], [-5.036, -5.036, 3.561], [-5.036, -2.518, 3.561], [-2.518, -10.071, 3.561], [-2.518, -7.553, 3.561], [-5.036, -7.553, 3.561], [-2.521, -6.284, 4.432], [-5.036, -6.284, 4.432], [-2.518, -8.828, 4.441], [-5.038, -8.828, 4.441], [-5.037, -3.775, 4.463], [-2.52, -3.775, 4.462], [-2.522, -1.255, 4.471], [-5.038, -1.256, 4.472], [-3.778, -6.288, 5.309], [-6.296, -6.288, 5.304], [-6.296, -8.823, 5.323], [-3.778, -8.83, 5.321], [-1.263, -3.777, 5.359], [-3.777, -3.78, 5.359], [-3.778, -1.252, 5.377], [-1.264, -1.255, 5.374], [-6.297, -7.551, 6.149], [-3.779, -7.557, 6.146], [-3.783, -5.048, 6.242], [-6.3, -5.047, 6.237], [-6.296, -10.057, 6.282], [-3.778, -2.519, 6.267], [-3.784, -10.063, 6.283], [-1.267, -2.518, 6.269], [-5.037, -7.544, 6.989], [-2.522, -7.538, 6.991], [-5.043, -5.08, 7.135], [-2.522, -5.078, 7.13], [-2.522, -10.04, 7.181], [-5.039, -2.534, 7.149], [-2.522, -2.528, 7.169], [-5.04, -10.041, 7.207], [-5.042, -6.37, 7.942], [-2.523, -6.375, 7.965], [-5.043, -8.692, 7.994], [-2.524, -8.682, 7.981], [-5.042, -3.798, 8.063], [-2.524, -3.818, 8.069], [-5.042, -1.273, 8.111], [-2.524, -1.272, 8.136], [-6.296, -6.639, 8.785], [-3.787, -6.642, 8.784], [-3.791, -8.33, 8.814], [-6.294, -8.328, 8.815], [-3.751, -3.899, 8.906], [-1.297, -3.9, 8.905], [-1.262, -1.301, 8.995], [-3.786, -1.301, 8.994], [-2.525, -9.698, 10.2], [-5.044, -2.905, 10.376], [-3.756, -5.295, 10.36], [-6.325, -5.295, 10.36], [-5.04, -7.654, 10.642], [-2.524, -1.046, 10.982], [-2.522, -3.705, 12.369], [-2.522, -6.947, 12.352], [-3.791, -9.303, 12.574], [-6.283, -9.302, 12.576], [-5.035, -5.03, 12.96], [-5.039, -1.606, 13.128], [-5.033, -7.632, 14.384], [-2.508, -0.883, 14.536], [-3.776, -3.284, 14.843], [-1.256, -3.286, 14.844], [-2.509, -5.643, 15.046], [-2.51, -8.955, 15.117], [-5.025, -1.434, 16.608], [-5.026, -4.746, 16.679], [-6.279, -7.102, 16.88], [-3.761, -7.105, 16.882], [-5.027, -9.508, 17.188], [-2.502, -2.758, 17.339]]}}, {"contact_face": "(101)", "contact_strains_percent": [-1.5, -4.5], "area_angstrom2": 50.7, "formula": "C176Ni12Zr24", "electron_barrier_eV": 3.7, "hole_barrier_eV": 1.59, "interface_energy_J_per_m2": 2.91, "k_mesh": [6, 4, 1], "largest_force_eV_per_angstrom": 0.305, "relaxation_settled": true, "thickest_mixed_layer_angstrom": 0.0, "contact_atoms": 36, "contact_atoms_over_3.6_angstrom_from_the_semiconductors": 24, "structure_from_the_learned_potential": {"lattice_angstrom": [[-5.035, 0.0, 0.0], [-2.518, -10.071, 0.0], [-2.598, -3.589, 32.787]], "species": ["Zr", "Zr", "Ni", "Ni", "Zr", "Zr", "Zr", "Ni", "Zr", "Ni", "Zr", "Zr", "C", "C", "C", "C", "C", "C", "C", "C", "C", "C", "C", "C", "C", "C", "C", "C", "C", "C", "C", "C", "C", "C", "C", "C", "C", "C", "C", "C", "C", "C", "C", "C", "C", "C", "C", "C", "C", "C", "C", "C", "C", "C", "C", "C", "C", "C", "C", "C", "C", "C", "C", "C", "C", "C", "C", "C", "C", "C", "C", "C", "C", "C", "C", "C", "C", "C", "C", "C", "C", "C", "C", "C", "C", "C", "C", "C", "C", "C", "C", "C", "C", "C", "C", "C", "C", "C", "C", "C", "C", "C", "C", "C", "C", "C", "C", "C", "C", "C", "C", "C", "C", "C", "C", "C", "C", "C", "C", "C", "C", "C", "C", "C", "C", "C", "C", "C", "C", "C", "C", "C", "C", "C", "C", "C", "C", "C", "C", "C", "C", "C", "C", "C", "C", "C", "C", "C", "C", "C", "C", "C", "C", "C", "C", "C", "C", "C", "C", "C", "C", "C", "C", "C", "C", "C", "C", "C", "C", "C", "C", "C", "C", "C", "C", "C", "C", "C", "C", "C", "C", "C", "C", "C", "C", "C", "C", "C", "Zr", "Zr", "Ni", "Zr", "Ni", "Zr", "Zr", "Zr", "Ni", "Ni", "Zr", "Zr", "Zr", "Zr", "Ni", "Ni", "Zr", "Zr", "Zr", "Zr", "Ni", "Ni", "Zr", "Zr"], "cartesian_positions_angstrom": [[-4.381, -0.366, -13.976], [-5.571, -5.432, -13.938], [-4.407, -9.693, -13.622], [-2.982, -4.716, -13.479], [-3.213, -7.399, -13.448], [-1.677, -2.335, -13.436], [-5.964, -8.147, -11.682], [-3.031, -0.772, -11.712], [-4.065, -3.025, -11.637], [-4.193, -5.899, -11.572], [-0.818, -0.04, -11.061], [-1.534, -4.971, -11.043], [-2.576, -1.682, -9.791], [-4.994, -6.71, -9.779], [-2.488, -6.738, -9.744], [-2.456, -8.347, -9.746], [-2.572, -3.333, -9.734], [-4.979, -8.409, -9.724], [-5.055, -1.73, -9.719], [-5.09, -3.362, -9.684], [-1.292, -1.366, -8.933], [-3.756, -6.389, -8.934], [-3.742, -8.714, -8.916], [-6.266, -6.375, -8.924], [-6.261, -8.717, -8.907], [-1.295, -3.682, -8.891], [-3.796, -1.366, -8.902], [-3.803, -3.693, -8.888], [-3.768, -5.04, -8.094], [-6.3, -10.076, -8.099], [-1.253, -0.004, -8.09], [-1.258, -5.039, -8.074], [-3.748, -7.537, -7.921], [-6.26, -7.547, -7.922], [-1.298, -2.512, -7.908], [-3.795, -2.521, -7.902], [0.0, -0.003, -7.167], [-2.513, -5.044, -7.161], [-5.03, -5.033, -7.163], [-5.036, -10.077, -7.177], [-2.497, -7.554, -7.076], [-5.015, -7.547, -7.075], [-5.051, -2.516, -7.065], [-2.539, -2.517, -7.059], [-2.502, -8.828, -6.232], [-2.513, -6.285, -6.222], [-5.032, -3.788, -6.222], [-5.045, -1.243, -6.224], [-5.033, -6.281, -6.224], [-5.028, -8.825, -6.232], [-2.526, -3.793, -6.218], [-2.523, -1.245, -6.216], [-1.259, -1.241, -5.332], [-3.765, -8.822, -5.346], [-3.776, -6.286, -5.338], [-3.779, -3.79, -5.329], [-6.293, -6.283, -5.334], [-6.289, -8.822, -5.337], [-1.256, -3.789, -5.343], [-3.786, -1.243, -5.334], [-3.779, -7.555, -4.453], [-1.263, -2.517, -4.454], [-3.776, -2.516, -4.451], [-6.289, -7.554, -4.451], [-3.772, -10.064, -4.445], [-6.298, -10.068, -4.444], [-3.777, -5.042, -4.444], [-6.294, -5.032, -4.446], [-5.036, -10.071, -3.561], [-5.036, -7.553, -3.561], [-5.036, -5.036, -3.561], [-2.518, -10.071, -3.561], [-2.518, -7.553, -3.561], [-2.518, -5.036, -3.561], [-2.518, -2.518, -3.561], [-5.036, -2.518, -3.561], [-5.036, -8.812, -2.67], [-5.036, -6.294, -2.67], [-5.036, -3.777, -2.67], [-2.518, -8.812, -2.67], [-2.518, -6.294, -2.67], [-2.518, -3.777, -2.67], [-2.518, -1.259, -2.67], [-5.036, -1.259, -2.67], [-1.259, -1.259, -1.78], [-3.777, -8.812, -1.78], [-3.777, -6.294, -1.78], [-3.777, -1.259, -1.78], [-6.294, -8.812, -1.78], [-6.294, -6.294, -1.78], [-1.259, -3.777, -1.78], [-3.777, -3.777, -1.78], [-3.777, -10.071, -0.89], [-3.777, -7.553, -0.89], [-3.777, -5.036, -0.89], [-3.777, 0.0, -0.89], [-6.294, -7.553, -0.89], [-6.294, -5.036, -0.89], [-1.259, -2.518, -0.89], [-3.777, -2.518, -0.89], [-5.036, -2.518, 0.0], [-2.518, -10.071, 0.0], [-2.518, -7.553, 0.0], [-2.518, -2.518, 0.0], [-5.036, -10.071, 0.0], [-5.036, -7.553, 0.0], [-5.036, -5.036, 0.0], [-2.518, -5.036, 0.0], [-5.036, -1.259, 0.89], [-2.518, -8.812, 0.89], [-2.518, -6.294, 0.89], [-2.518, -1.259, 0.89], [-5.036, -8.812, 0.89], [-5.036, -6.294, 0.89], [-5.036, -3.777, 0.89], [-2.518, -3.777, 0.89], [-3.777, -3.777, 1.78], [-3.777, -1.259, 1.78], [-6.294, -8.812, 1.78], [-1.259, -3.777, 1.78], [-1.259, -1.259, 1.78], [-3.777, -8.812, 1.78], [-3.777, -6.294, 1.78], [-6.294, -6.294, 1.78], [-3.777, -2.518, 2.67], [-6.294, -10.071, 2.67], [-6.294, -7.553, 2.67], [-1.259, -2.518, 2.67], [-3.777, -10.071, 2.67], [-3.777, -7.553, 2.67], [-3.777, -5.036, 2.67], [-1.259, -5.036, 2.67], [-2.518, -5.036, 3.561], [-2.518, -2.518, 3.561], [-5.036, -10.071, 3.561], [-5.036, -5.036, 3.561], [-5.036, -2.518, 3.561], [-2.518, -10.071, 3.561], [-2.518, -7.553, 3.561], [-5.036, -7.553, 3.561], [-5.04, -3.787, 4.448], [-5.029, -1.247, 4.45], [-2.511, -1.252, 4.444], [-2.527, -8.826, 4.446], [-5.036, -8.82, 4.443], [-5.04, -6.284, 4.454], [-2.514, -3.785, 4.44], [-2.521, -6.284, 4.452], [-3.765, -1.256, 5.336], [-3.77, -3.776, 5.332], [-1.254, -1.249, 5.338], [-1.261, -3.787, 5.333], [-3.787, -8.824, 5.336], [-6.297, -6.28, 5.348], [-6.301, -8.821, 5.332], [-3.782, -6.276, 5.344], [-1.241, -2.523, 6.172], [-3.759, -2.517, 6.176], [-3.797, -7.553, 6.174], [-6.313, -7.552, 6.177], [-6.302, -10.072, 6.274], [-3.781, -10.065, 6.274], [-1.254, -5.026, 6.283], [-3.772, -5.026, 6.286], [-5.018, -2.522, 7.024], [-2.486, -2.523, 7.028], [-5.059, -7.552, 7.032], [-2.547, -7.564, 7.027], [-5.037, -10.069, 7.193], [-2.509, -5.029, 7.208], [-5.036, -5.033, 7.207], [-2.53, -10.067, 7.205], [-5.013, -1.336, 8.002], [-2.484, -1.35, 8.011], [-5.076, -6.388, 8.02], [-5.014, -3.685, 8.024], [-2.543, -6.39, 8.021], [-2.542, -8.717, 8.035], [-5.049, -8.733, 8.038], [-2.482, -3.672, 8.05], [-3.737, -1.667, 8.8], [-6.349, -6.704, 8.826], [-3.761, -3.293, 8.835], [-1.214, -1.689, 8.847], [-3.83, -6.732, 8.851], [-3.787, -8.357, 8.88], [-6.325, -8.387, 8.879], [-1.201, -3.355, 8.909], [-2.37, -0.072, 10.168], [-2.991, -4.981, 10.185], [-2.408, -9.109, 10.506], [-4.817, -1.994, 10.737], [-5.806, -4.272, 10.829], [-5.391, -6.959, 10.795], [-3.128, -7.733, 12.539], [-2.172, -2.709, 12.54], [-0.891, -0.348, 12.598], [-1.943, -5.427, 12.731], [-5.842, -9.696, 13.048], [-4.49, -4.691, 13.095], [-5.724, -7.084, 14.556], [-4.595, -2.007, 14.501], [-2.06, -1.294, 14.856], [-3.21, -6.365, 14.914], [-3.197, -9.063, 15.234], [-1.956, -4.018, 15.249], [-5.764, -9.657, 16.652], [-4.481, -4.63, 16.647], [-3.225, -2.285, 16.98], [-4.382, -7.356, 17.035], [-0.713, -1.569, 17.332], [-1.848, -6.639, 17.391]]}, "structure_relaxed_in_r2scan": {"lattice_angstrom": [[-5.035, 0.0, 0.0], [-2.518, -10.071, 0.0], [-2.531, -3.579, 32.747]], "species": ["Zr", "Zr", "Ni", "Ni", "Zr", "Zr", "Zr", "Ni", "Zr", "Ni", "Zr", "Zr", "C", "C", "C", "C", "C", "C", "C", "C", "C", "C", "C", "C", "C", "C", "C", "C", "C", "C", "C", "C", "C", "C", "C", "C", "C", "C", "C", "C", "C", "C", "C", "C", "C", "C", "C", "C", "C", "C", "C", "C", "C", "C", "C", "C", "C", "C", "C", "C", "C", "C", "C", "C", "C", "C", "C", "C", "C", "C", "C", "C", "C", "C", "C", "C", "C", "C", "C", "C", "C", "C", "C", "C", "C", "C", "C", "C", "C", "C", "C", "C", "C", "C", "C", "C", "C", "C", "C", "C", "C", "C", "C", "C", "C", "C", "C", "C", "C", "C", "C", "C", "C", "C", "C", "C", "C", "C", "C", "C", "C", "C", "C", "C", "C", "C", "C", "C", "C", "C", "C", "C", "C", "C", "C", "C", "C", "C", "C", "C", "C", "C", "C", "C", "C", "C", "C", "C", "C", "C", "C", "C", "C", "C", "C", "C", "C", "C", "C", "C", "C", "C", "C", "C", "C", "C", "C", "C", "C", "C", "C", "C", "C", "C", "C", "C", "C", "C", "C", "C", "C", "C", "C", "C", "C", "C", "C", "C", "Zr", "Zr", "Ni", "Zr", "Ni", "Zr", "Zr", "Zr", "Ni", "Ni", "Zr", "Zr", "Zr", "Zr", "Ni", "Ni", "Zr", "Zr", "Zr", "Zr", "Ni", "Ni", "Zr", "Zr"], "cartesian_positions_angstrom": [[-4.399, -0.345, -13.96], [-5.577, -5.424, -13.934], [-4.429, -9.691, -13.602], [-2.991, -4.74, -13.502], [-3.204, -7.397, -13.448], [-1.638, -2.35, -13.384], [-6.038, -8.139, -11.706], [-3.031, -0.795, -11.671], [-4.068, -3.102, -11.7], [-4.17, -5.936, -11.534], [-0.848, -0.034, -11.056], [-1.5, -4.987, -11.033], [-2.571, -1.691, -9.789], [-5.001, -6.708, -9.776], [-2.485, -6.73, -9.771], [-2.462, -8.36, -9.763], [-2.575, -3.342, -9.753], [-4.993, -8.405, -9.74], [-5.053, -1.724, -9.745], [-5.084, -3.368, -9.709], [-1.288, -1.365, -8.928], [-3.753, -6.387, -8.94], [-3.747, -8.707, -8.922], [-6.269, -6.378, -8.909], [-6.264, -8.72, -8.916], [-1.294, -3.675, -8.894], [-3.801, -1.358, -8.92], [-3.808, -3.691, -8.901], [-3.777, -5.039, -8.109], [-6.296, -10.074, -8.112], [-1.257, 0.002, -8.103], [-1.263, -5.029, -8.081], [-3.752, -7.541, -7.928], [-6.269, -7.55, -7.924], [-1.292, -2.51, -7.913], [-3.795, -2.516, -7.915], [0.003, -0.0, -7.18], [-2.524, -5.038, -7.173], [-5.032, -5.038, -7.173], [-5.038, -10.07, -7.186], [-2.502, -7.547, -7.073], [-5.017, -7.55, -7.074], [-5.052, -2.517, -7.067], [-2.537, -2.517, -7.063], [-2.512, -8.824, -6.234], [-2.515, -6.276, -6.226], [-5.043, -3.792, -6.226], [-5.043, -1.242, -6.231], [-5.029, -6.281, -6.227], [-5.03, -8.827, -6.237], [-2.522, -3.792, -6.226], [-2.52, -1.239, -6.234], [-1.264, -1.243, -5.341], [-3.775, -8.826, -5.344], [-3.774, -6.28, -5.337], [-3.779, -3.789, -5.34], [-6.291, -6.282, -5.338], [-6.289, -8.828, -5.345], [-1.264, -3.788, -5.335], [-3.778, -1.241, -5.346], [-3.776, -7.554, -4.456], [-1.26, -2.514, -4.453], [-3.778, -2.513, -4.456], [-6.293, -7.557, -4.457], [-3.776, -10.071, -4.445], [-6.295, -10.071, -4.445], [-3.777, -5.034, -4.444], [-6.293, -5.035, -4.444], [-5.036, -10.071, -3.561], [-5.036, -7.553, -3.561], [-5.036, -5.036, -3.561], [-2.518, -10.071, -3.561], [-2.518, -7.553, -3.561], [-2.518, -5.036, -3.561], [-2.518, -2.518, -3.561], [-5.036, -2.518, -3.561], [-5.036, -8.812, -2.67], [-5.036, -6.294, -2.67], [-5.036, -3.777, -2.67], [-2.518, -8.812, -2.67], [-2.518, -6.294, -2.67], [-2.518, -3.777, -2.67], [-2.518, -1.259, -2.67], [-5.036, -1.259, -2.67], [-1.259, -1.259, -1.78], [-3.777, -8.812, -1.78], [-3.777, -6.294, -1.78], [-3.777, -1.259, -1.78], [-6.294, -8.812, -1.78], [-6.294, -6.294, -1.78], [-1.259, -3.777, -1.78], [-3.777, -3.777, -1.78], [-3.777, -10.071, -0.89], [-3.777, -7.553, -0.89], [-3.777, -5.036, -0.89], [-3.777, 0.0, -0.89], [-6.294, -7.553, -0.89], [-6.294, -5.036, -0.89], [-1.259, -2.518, -0.89], [-3.777, -2.518, -0.89], [-5.036, -2.518, 0.0], [-2.518, -10.071, 0.0], [-2.518, -7.553, 0.0], [-2.518, -2.518, 0.0], [-5.036, -10.071, 0.0], [-5.036, -7.553, 0.0], [-5.036, -5.036, 0.0], [-2.518, -5.036, 0.0], [-5.036, -1.259, 0.89], [-2.518, -8.812, 0.89], [-2.518, -6.294, 0.89], [-2.518, -1.259, 0.89], [-5.036, -8.812, 0.89], [-5.036, -6.294, 0.89], [-5.036, -3.777, 0.89], [-2.518, -3.777, 0.89], [-3.777, -3.777, 1.78], [-3.777, -1.259, 1.78], [-6.294, -8.812, 1.78], [-1.259, -3.777, 1.78], [-1.259, -1.259, 1.78], [-3.777, -8.812, 1.78], [-3.777, -6.294, 1.78], [-6.294, -6.294, 1.78], [-3.777, -2.518, 2.67], [-6.294, -10.071, 2.67], [-6.294, -7.553, 2.67], [-1.259, -2.518, 2.67], [-3.777, -10.071, 2.67], [-3.777, -7.553, 2.67], [-3.777, -5.036, 2.67], [-1.259, -5.036, 2.67], [-2.518, -5.036, 3.561], [-2.518, -2.518, 3.561], [-5.036, -10.071, 3.561], [-5.036, -5.036, 3.561], [-5.036, -2.518, 3.561], [-2.518, -10.071, 3.561], [-2.518, -7.553, 3.561], [-5.036, -7.553, 3.561], [-5.029, -3.791, 4.453], [-5.03, -1.245, 4.451], [-2.515, -1.245, 4.45], [-2.521, -8.826, 4.45], [-5.037, -8.824, 4.449], [-5.039, -6.281, 4.454], [-2.516, -3.792, 4.451], [-2.521, -6.279, 4.455], [-3.771, -1.242, 5.342], [-3.769, -3.786, 5.344], [-1.253, -1.244, 5.336], [-1.253, -3.791, 5.337], [-3.78, -8.825, 5.337], [-6.299, -6.284, 5.344], [-6.3, -8.822, 5.337], [-3.782, -6.29, 5.346], [-1.242, -2.518, 6.174], [-3.762, -2.515, 6.184], [-3.793, -7.561, 6.19], [-6.312, -7.555, 6.188], [-6.299, -10.064, 6.286], [-3.773, -10.065, 6.282], [-1.258, -5.036, 6.288], [-3.779, -5.037, 6.286], [-5.02, -2.522, 7.029], [-2.486, -2.525, 7.027], [-5.061, -7.553, 7.039], [-2.542, -7.562, 7.041], [-5.033, -10.073, 7.194], [-2.52, -5.036, 7.208], [-5.036, -5.03, 7.214], [-2.522, -10.07, 7.218], [-5.006, -1.344, 8.012], [-2.483, -1.356, 8.004], [-5.069, -6.38, 8.026], [-5.013, -3.682, 8.033], [-2.545, -6.395, 8.03], [-2.538, -8.721, 8.047], [-5.06, -8.727, 8.023], [-2.485, -3.673, 8.04], [-3.729, -1.67, 8.819], [-6.337, -6.706, 8.849], [-3.759, -3.314, 8.855], [-1.204, -1.695, 8.863], [-3.832, -6.746, 8.867], [-3.804, -8.378, 8.884], [-6.328, -8.401, 8.89], [-1.204, -3.348, 8.905], [-2.293, -0.047, 10.143], [-2.935, -5.003, 10.167], [-2.153, -9.171, 10.64], [-4.76, -1.933, 10.804], [-5.789, -4.243, 10.789], [-5.299, -6.971, 10.819], [-3.103, -7.717, 12.563], [-2.152, -2.688, 12.499], [-0.802, -0.306, 12.616], [-1.878, -5.42, 12.714], [-5.769, -9.688, 13.042], [-4.428, -4.697, 13.072], [-5.667, -7.064, 14.536], [-4.557, -1.998, 14.476], [-2.003, -1.269, 14.838], [-3.141, -6.326, 14.918], [-3.12, -9.022, 15.244], [-1.893, -3.977, 15.228], [-5.727, -9.672, 16.617], [-4.434, -4.645, 16.631], [-3.186, -2.297, 16.941], [-4.326, -7.352, 17.022], [-0.66, -1.558, 17.326], [-1.77, -6.622, 17.386]]}}], "run_times": ["structure search with the learned potential PET-MAD, 2 runs (212 atoms): 906 to 1,035 s each on 16 vCPUs (AMD EPYC, Intel Xeon).", "r²SCAN relaxation in our DFT code, 2 runs (212 atoms): 808 to 955 s each on 16 vCPUs (Intel Xeon).", "r²SCAN single point in our DFT code (212 atoms): 1,769 s on 16 vCPUs (Intel Xeon).", "r²SCAN single point in our DFT code (212 atoms): 385 s on 16 vCPUs (Intel Xeon)."]}